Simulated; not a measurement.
{"subject": "3C-SiC with Be on 6.25% of the Si sites (3.0×10²¹ cm⁻³)", "series": ["Dopants on 6.25% of the Si sites of 3C-SiC (3.0×10²¹ cm⁻³)", "Be on Si in 3C-SiC"], "host": {"name": "3C-SiC", "space_group": "F-43m", "conventional_vectors_ang": {"a": [4.357, 0.0, 0.0], "b": [0.0, 0.0, 4.357], "c": [0.0, -4.357, 0.0]}, "about": "Its lattice was relaxed beforehand in our DFT code, with r²SCAN.", "conduction_edge_at": "X", "valence_edge_at": "Γ"}, "cell": {"about": "One neutral dopant in a periodic cell with the undoped lattice, so the dopants form an ordered array, all of them substitutional, with no pairs, clusters or compensating defects. It doesn't show whether so much can be dissolved, or how much of it would be active in a real sample. In particular, one neutral dopant can't form a negative DX centre by taking another's electron.", "formula": "Si15C16Be", "nearest_dopants_apart_ang": 7.5, "vectors_ang": [[-4.357, 4.357, 4.357], [4.357, -4.357, 4.357], [4.357, 4.357, -4.357]]}, "structure": {"method": "r²SCAN in VASP 6.6.1 (our patched build), on a k-mesh of 4×4×4, shifted off Γ, with our own optimiser. PBEsol first relaxed 6 starts with no symmetry in a cell of 64 atoms: the dopant on its site, with its neighbours moved out or in, with a bond broken in either of two ways, and shaken. r²SCAN then relaxed the lowest few there, each with the symmetry that it nearly had, and the best once more with no symmetry and a bond stretched. The lowest, and up to three others that might be lower at this concentration, were then relaxed in this cell. A form with less symmetry is taken only if it's lower by about 0.03 eV. In r²SCAN, a dopant whose valence differs from the replaced atom's began with a moment, and unless one is given lost it, or was lower without it. A hybrid's own relaxation, which wasn't run, might trap a carrier that this leaves free.", "site": "Si site, beside 4 C", "point_group": "-43m", "keeps_the_site's_symmetry": true, "dopant's_move_ang": 0.0, "bonds_ang": ["C 1.906", "C 1.906", "C 1.906", "C 1.906"], "the_replaced_atom's_bonds_ang": ["C 1.887", "C 1.887", "C 1.887", "C 1.887"], "atoms_near_the_dopant_ang": ["Be 0.000 0.000 0.000", "C 1.100 -1.100 -1.100", "C -1.100 -1.100 1.100", "C -1.100 1.100 -1.100", "C 1.100 1.100 1.100", "Si 0.001 -2.163 2.163", "Si 0.001 2.163 -2.163", "Si -2.163 0.001 2.163", "Si 2.163 2.163 -0.001", "Si 2.163 -0.001 2.163", "Si -2.163 2.163 0.001", "Si -0.001 2.163 2.163", "Si -0.001 -2.163 -2.163", "Si 2.163 0.001 -2.163", "Si 2.163 -2.163 0.001", "Si -2.163 -0.001 -2.163", "Si -2.163 -2.163 -0.001", "C 1.087 -3.267 1.087", "C -3.268 -1.087 -1.087", "C 1.087 1.087 -3.267", "C 3.268 1.087 -1.087", "C 3.267 -1.087 1.087", "C 1.087 3.268 -1.087", "C 1.087 -1.087 3.268", "C -3.268 1.087 1.087", "C -1.087 3.268 1.087", "C -1.087 1.087 3.268", "C -1.087 -1.087 -3.267", "C -1.087 -3.267 -1.087"], "other_forms": [{"energy_over_it_eV": 0.04, "site": "Si site, beside 4 C", "point_group": "3m", "keeps_the_site's_symmetry": false, "dopant's_move_ang": 0.21, "bonds_ang": ["C 1.836", "C 1.836", "C 1.836", "C 2.245"], "moment_bohr_magnetons": 0.88}], "notes": ["Another site or form lies close, and the other methods might prefer it."]}, "lattice_strain": {"method": "r²SCAN in VASP 6.6.1 (our patched build): the doped cell's stress, less the undoped cell's and corrected for the plane waves' cutoff and the forces left on its atoms, over the host's stiffness. This is the strain that would free the cell, to first order, averaged over the dopant's orientations. It includes the free carriers' own effect. The bands below are at the undoped lattice, and the gap's further change is the undoped host's under this strain, in r²SCAN.", "known_error": "Against measured lattices, for 17 dopants in Si, Ge, diamond, GaAs, GaSb and two oxides, the median error in the strain over the dopants' density was 0.25 Å³, or 9%, with every sign right, which passed our check. In those oxides, Nb's in SrTiO₃ was 1% too large, and Sn's in In₂O₃ 37% too small. It has no layered host.", "mean_linear_strain_percent": -0.118, "linear_strain_over_the_dopants'_density_ang3": -0.39, "gap's_further_change_eV": -0.002}, "bands": {"method": "Each method is a self-consistent run in VASP 6.6.1 (our patched build) on the structure above, with a Gaussian smearing of 0.08 eV and no spin–orbit coupling. Our own script unfolds its orbitals by projecting them on the host's Bloch states. A doped cell's band edge is where most of the weight of the host's edge state has gone, so the dopant's own states may lie in the gap beyond it. Where the dopant splits degenerate states, an edge or valley is the mean of those that fold onto one k-point of the cell. Changes are from the same cell with no dopant, and an edge's own shift is against the mean potential at the cores of the host's atoms beyond the dopant's neighbours. A share on an atom is that of the weight within all the atoms' spheres. Carriers count as free where over half of their orbital (or 35%, if that gives a whole number of them) lies on the host's few states nearest the edge, or nearly all on its nearest dozen, and the edge itself holds some. Two filled orbitals that share one such state evenly count as one. The plane waves reach 430 eV, with the PAW files Be_GW, C_GW and Si_GW. The undoped host's Fermi surface for that many carriers comes from fine k-meshes of its primitive cell, in the same method, at 0 K, and gives the rigid bands' values. The unfolded band's shift and slope at 4 pairs of k-points then give the values with the dopant, and those with the same carriers in a uniform background in its place. Those points lie away from the array's Bragg planes, on HSE06's surface for the nearest of 0.5, 1, 2 or 3 carriers in the cell. An ordered array also slows an orbital just by mixing in the host's states that it folds nearby, as a random alloy wouldn't. So the slope is divided by that which the same mixture of up to 14 of the nearest would have in the rigid bands. The Fermi level and the edges keep the array's repulsion between those states, except among nearly level ones, whose mean is taken. The optical mass is ne²/ε₀ωp², with ωp unscreened, so a measured plasma edge lies lower by about √ε∞. It has no enhancement by phonons. None of these functionals has the carriers' dynamical screening, which narrows a real doped crystal's gap, and only the hybrid has part of their exchange. The array folds host states near the valence edge onto each other, and the dopant's self-consistent potential mixes them. The scattering potential is the root-mean-square matrix element between those that first become nearly level, about 0.17 eV from the edge and 1.02 Å⁻¹ apart, times the cell's volume. Where a second band is nearly level at the same wavevector, the mean includes the element with it too, which may be zero by symmetry. In the Born approximation the rate of scattering between them goes as its square. It isn't a mobility, and says nothing of scattering between other states. It's left out where the dopant mixes them strongly with further levels. Levels are from the doped cell's valence edge, and their ranges are over the k-points that were run. The dopant's own are the states with over a quarter of their weight on it, within the energies that were looked at. For these levels, an edge that isn't well defined is taken as the undoped cell's, aligned by the potential at the cores, or, in a cell with no free carriers or partly filled band, as its lowest empty level, if that is higher.", "known_error": "The masses missed our check against measured plasma energies: for 10 pairs of host and dopant, HSE06's median error was 32%, and the meta-GGAs' 19 to 34%. In HSE06, Mo in In₂O₃ got no mass, and counts as a miss. P in Ge was within 1%, Sn in In₂O₃ about 10% too light, C in GaAs 45% too heavy, and Nb in SrTiO₃ 65% too light. Two labs' masses for Al in ZnO themselves differ by a factor of 1.8. The rise of the absorption edge, or of the Fermi level over the valence edge, missed our check: for 10 donors in oxides and GaN, HSE06's was always above the measured one, by a median of 0.24 eV, or 82%, and the meta-GGAs' by 0.23 to 0.29 eV. It had the right order in 39 of the 41 pairs of one lab's samples that differ by over 0.05 eV. The gap's narrowing by carriers missed our check: for Si in β-Ga₂O₃ and Zn in GaAs, HSE06 gave only about 12% of that inferred from measurements, and the meta-GGAs about 5%. Which of a dopant's carriers are bound, and its own levels, weren't checked against measurements, and one dopant in a cell can't be a mixture of charge states. Mo on 6.25% of In₂O₃'s In sites has no free electrons here in HSE06, though measured Mo-doped films have 2 to 5×10²⁰ cm⁻³. In our tests on F in ZnO and Al in Si, a cutoff of 620 eV with finer grids moved the meta-GGAs' change of gap, Fermi level and mass by at most 1%. For Al in 54 atoms of Si, a finer k-mesh moved HSE06's by 3%, 1% and under 1%. The array's shape matters. For 147 dopants in two shapes of cell, scaled to one concentration, r²SCAN's change of gap differed by a median of 0.012 eV (28% of it), and for one in ten by over 0.04 eV, or more than its own size. Between two shapes of cell, for 120 donors and acceptors in r²SCAN, the dopant's effect on the Fermi level differed by a median of 0.006 eV (2% of its depth), and for one in ten by over 0.04 eV (9%). Its effect on the mass differed by under 4% of the mass for nine in ten.", "HSE06, a screened hybrid": {"k_mesh": "3×3×3, through Γ", "spin": "It was started with a moment, and the array's moments are all parallel. An edge's level is the two spins' mean.", "outcome": "The dopant mixes so strongly with the host's valence band that its holes are neither clearly free nor clearly bound, so they are given no number, Fermi level or mass.", "moment_bohr_magnetons": {"in_the_dopant's_sphere": 0.11, "in_its_neighbours'": 0.7}, "undoped_gap_eV": 2.223, "conduction_edge": {"shift_eV": 0.277, "weight_kept_percent": 99, "on_the_dopant_percent": 1.2, "minority_spin_over_majority_eV": 0.015}, "valence_edge": {"note": "It isn't well defined, since the dopant spreads its weight over levels that lie well apart.", "split_in_the_minority_spin_between": [{"shift_eV": -0.474, "weight_percent": 30}, {"shift_eV": 0.828, "weight_percent": 69}]}, "impurity_bands_in_the_gap": [{"spin": "minority", "range_at_its_few_k_points_eV": [-0.04, 0.83], "on_the_dopant_percent": 12, "on_its_neighbours_percent": 43, "can_hold_electrons": 1}, {"spin": "minority", "mean_eV": 0.54, "range_eV": [0.17, 0.83], "filled_percent": 15, "on_the_dopant_percent": 9, "on_its_neighbours_percent": 42, "can_hold_electrons": 1}], "energies_looked_at_eV": [-0.9, 6.0], "notes": ["Its k-mesh is too coarse to give a wide band's mean level or filling, and may part one such band into several entries."]}, "r²SCAN, a meta-GGA": {"k_mesh": "6×6×6, shifted off Γ", "spin": "It was started with a moment, and the array's moments are all parallel. An edge's level is the two spins' mean.", "outcome": "Each dopant gives 2 free holes to the host's valence band, or 6.0×10²¹ cm⁻³.", "moment_bohr_magnetons": {"in_the_dopant's_sphere": 0.01, "in_its_neighbours'": 0.09}, "undoped_gap_eV": 1.72, "gap_change_eV": -0.024, "conduction_edge": {"shift_eV": 0.313, "weight_kept_percent": 99, "on_the_dopant_percent": 1.1, "minority_spin_over_majority_eV": 0.004}, "valence_edge": {"shift_eV": 0.337, "weight_kept_percent": 84, "on_the_dopant_percent": 4.5, "split_in_the_minority_spin_between": [{"shift_eV": -0.598, "weight_percent": 16}, {"shift_eV": 0.362, "weight_percent": 83}], "minority_spin_over_majority_eV": 0.05}, "free_holes": {"undoped_in_a_uniform_background": {"gap_change_eV": 0.153, "optical_mass_in_electron_masses": 0.773, "unscreened_plasma_energy_eV": 3.28}, "undoped_with_rigid_bands": {"optical_mass_in_electron_masses": 0.759, "unscreened_plasma_energy_eV": 3.31, "states_at_the_fermi_level_per_eV_cm3": 2e+22}, "rigid_bands'_change_with_spin_orbit_coupling": {"fermi_level's_depth_eV": 0.005, "optical_mass_percent": 1}}, "band_at_the_fermi_surface": {"slope_over_the_undoped_band's": 0.92, "at_each_pair_of_k_points": [0.93, 0.93, 0.9], "with_only_the_seven_nearest_put_down_to_the_array": 0.88, "with_the_array's_own_slowing": 0.8, "weight_kept_percent": 65, "on_the_dopant_percent": 4.4, "mostly_in_its_shell": "p", "on_the_replaced_atom_when_undoped_percent": 1.8}, "scattering_potential_for_holes_eV_ang3": 69.0, "notes": ["At some of the sampled k-points the unfolded band isn't well defined, and the values rest on the others.", "The dopant's effect on the Fermi level's depth is uncertain. Against the uniform background it's -0.00 eV by the sampled k-points, but -0.07 eV by the two cells' own k-meshes, of a depth of 0.43 eV.", "The mass with the dopant is rough, and may change much with the cell, since the band keeps only 64% of its weight at the sampled k-points."]}, "TASK, a meta-GGA made for band gaps": {"k_mesh": "6×6×6, shifted off Γ", "spin": "It was started with a moment, and the array's moments are all parallel. An edge's level is the two spins' mean.", "outcome": "Each dopant gives 2 free holes to the host's valence band, or 6.0×10²¹ cm⁻³.", "moment_bohr_magnetons": {"in_the_dopant's_sphere": 0.02, "in_its_neighbours'": 0.16}, "undoped_gap_eV": 1.99, "gap_change_eV": -0.024, "conduction_edge": {"shift_eV": 0.323, "weight_kept_percent": 99, "on_the_dopant_percent": 1.1, "minority_spin_over_majority_eV": 0.002}, "valence_edge": {"shift_eV": 0.347, "weight_kept_percent": 83, "on_the_dopant_percent": 4.0, "split_in_the_minority_spin_between": [{"shift_eV": -0.623, "weight_percent": 16}, {"shift_eV": 0.394, "weight_percent": 83}], "minority_spin_over_majority_eV": 0.093}, "free_holes": {"undoped_in_a_uniform_background": {"gap_change_eV": 0.163, "optical_mass_in_electron_masses": 0.735, "unscreened_plasma_energy_eV": 3.37}, "undoped_with_rigid_bands": {"optical_mass_in_electron_masses": 0.723, "unscreened_plasma_energy_eV": 3.4, "states_at_the_fermi_level_per_eV_cm3": 1.9e+22}}, "band_at_the_fermi_surface": {"slope_over_the_undoped_band's": 0.92, "at_each_pair_of_k_points": [0.94, 0.94, 0.9], "with_only_the_seven_nearest_put_down_to_the_array": 0.88, "with_the_array's_own_slowing": 0.8, "weight_kept_percent": 65, "on_the_dopant_percent": 4.0, "mostly_in_its_shell": "p", "on_the_replaced_atom_when_undoped_percent": 1.8}, "scattering_potential_for_holes_eV_ang3": 72.0, "notes": ["At some of the sampled k-points the unfolded band isn't well defined, and the values rest on the others.", "The dopant's effect on the Fermi level's depth is uncertain. Against the uniform background it's -0.00 eV by the sampled k-points, but -0.07 eV by the two cells' own k-meshes, of a depth of 0.44 eV.", "The mass with the dopant is rough, and may change much with the cell, since the band keeps only 63% of its weight at the sampled k-points."]}, "LAK, a meta-GGA made for gaps and bonding": {"k_mesh": "6×6×6, shifted off Γ", "spin": "It was started with a moment, and the array's moments are all parallel. An edge's level is the two spins' mean.", "outcome": "Each dopant gives 2 free holes to the host's valence band, or 6.0×10²¹ cm⁻³.", "moment_bohr_magnetons": {"in_the_dopant's_sphere": 0.02, "in_its_neighbours'": 0.13}, "undoped_gap_eV": 2.134, "gap_change_eV": -0.043, "conduction_edge": {"shift_eV": 0.311, "weight_kept_percent": 99, "on_the_dopant_percent": 1.2, "minority_spin_over_majority_eV": -0.002}, "valence_edge": {"shift_eV": 0.354, "weight_kept_percent": 82, "on_the_dopant_percent": 4.7, "split_in_the_minority_spin_between": [{"shift_eV": -0.59, "weight_percent": 17}, {"shift_eV": 0.392, "weight_percent": 82}], "minority_spin_over_majority_eV": 0.076}, "free_holes": {"undoped_in_a_uniform_background": {"gap_change_eV": 0.163, "optical_mass_in_electron_masses": 0.776, "unscreened_plasma_energy_eV": 3.28}, "undoped_with_rigid_bands": {"optical_mass_in_electron_masses": 0.763, "unscreened_plasma_energy_eV": 3.31, "states_at_the_fermi_level_per_eV_cm3": 2e+22}}, "band_at_the_fermi_surface": {"slope_over_the_undoped_band's": 0.92, "at_each_pair_of_k_points": [0.93, 0.93, 0.89], "with_only_the_seven_nearest_put_down_to_the_array": 0.87, "with_the_array's_own_slowing": 0.79, "weight_kept_percent": 64, "on_the_dopant_percent": 4.7, "mostly_in_its_shell": "p", "on_the_replaced_atom_when_undoped_percent": 1.9}, "scattering_potential_for_holes_eV_ang3": 73.0, "notes": ["At some of the sampled k-points the unfolded band isn't well defined, and the values rest on the others.", "The dopant's effect on the Fermi level's depth is uncertain. Against the uniform background it's -0.00 eV by the sampled k-points, but -0.08 eV by the two cells' own k-meshes, of a depth of 0.43 eV.", "The mass with the dopant is rough, and may change much with the cell, since the band keeps only 62% of its weight at the sampled k-points."]}}, "run_times": ["PBEsol relaxation of a doped cell in VASP, 6 runs (64 atoms): 130 to 237 s each on 8 vCPUs (AMD EPYC).", "r²SCAN relaxation of a doped cell in VASP, 3 runs (32 to 64 atoms): 353 to 910 s each on 16 vCPUs (AMD EPYC, Intel Xeon).", "r²SCAN relaxation of a doped cell in VASP (64 atoms): 1,600 s on 32 vCPUs (Intel Xeon).", "r²SCAN relaxation of a doped cell in VASP, 2 runs (32 atoms): 250 to 477 s each on 8 vCPUs (AMD EPYC).", "r²SCAN bands of the doped cell in VASP (32 atoms): 301 s on 8 vCPUs (AMD EPYC).", "r²SCAN stress of the doped cell in VASP (32 atoms): 1,303 s on 8 vCPUs (AMD EPYC).", "r²SCAN stress of the undoped cell in VASP (32 atoms): 257 s on 8 vCPUs (AMD EPYC).", "r²SCAN bands of the doped cell in VASP (32 atoms): 314 s on 16 vCPUs (AMD EPYC).", "r²SCAN bands of the undoped cell in VASP (32 atoms): 124 s on 16 vCPUs (AMD EPYC).", "r²SCAN bands of the undoped cell with carriers in a uniform background in VASP (32 atoms): 122 s on 16 vCPUs (AMD EPYC).", "TASK bands of the doped cell in VASP (32 atoms): 260 s on 16 vCPUs (AMD EPYC).", "TASK bands of the undoped cell in VASP (32 atoms): 129 s on 16 vCPUs (Intel Xeon).", "TASK bands of the undoped cell with carriers in a uniform background in VASP (32 atoms): 150 s on 16 vCPUs (AMD EPYC).", "LAK bands of the doped cell in VASP (32 atoms): 255 s on 16 vCPUs (Intel Xeon).", "LAK bands of the undoped cell in VASP (32 atoms): 166 s on 16 vCPUs (AMD EPYC).", "LAK bands of the undoped cell with carriers in a uniform background in VASP (32 atoms): 169 s on 16 vCPUs (AMD EPYC).", "HSE06 bands of the doped cell in VASP (32 atoms): 848 s on 32 vCPUs (Intel Xeon).", "HSE06 bands of the undoped cell in VASP (32 atoms): 916 s on 32 vCPUs (AMD EPYC).", "HSE06 bands of the undoped cell with carriers in a uniform background in VASP (32 atoms): 568 s on 32 vCPUs (Intel Xeon)."]}